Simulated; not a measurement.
{"step": "Rh(acac)(CO)2* → Rh(CO)2* + acac*", "abbreviations": {"acac": "acetylacetonate, C5H7O2"}, "face": "MnP-type RhSi(011)", "about": "Part of a network of reactions for the thermal atomic layer deposition of RhSi on itself. The slab was cut from the crystal at rev-vdW-DF2's lattice (a = 5.570, b = 3.107, c = 6.393 Å), and is 7.0 Å thick, with its lowest 50% of atoms held and Si outermost. In rev-vdW-DF2 it had the lowest surface energy of 38 endings of 9 low-index faces that aren't polar, each in its smallest cell, at chemical potentials midway between those of the film's equilibria with its two neighbouring solids. In rev-vdW-DF2's tests of this slab with Cl, CO and an adatom, a finer k-mesh than the energies' moved an energy of adsorption by up to 0.02 eV (1.2%), and more held layers by 0.05 eV (3.8%), where the percentages are of those energies' mean size. The film is taken to be this form of the crystal, though it may grow in another, or be amorphous.", "method": "Plane-wave PAW DFT in our DFT code. rev-vdW-DF2 made the structures and vibrations, from starts that learned potentials proposed, and r²SCAN+rVV10, optB88-vdW and RPBE are single points on those structures. optB88-vdW is close kin to rev-vdW-DF2, so their agreement shows little, and RPBE has no dispersion, so it binds large fragments too weakly. A star marks what is adsorbed. Each fragment is alone in its cell on a clean face, where a film that grows is crowded and rough. Energies are electronic, with no zero-point energy unless they say so. The slab is Rh48Si48, with its lowest 48 atoms held, in a cell of 1.58 nm² by 25 Å, with a dipole correction. Its k-mesh is 2×2 shifted for structures and 2×2 shifted for energies, which are extrapolated from a Gaussian smearing of 0.2 eV. Each energy had a search for lower electronic states. rev-vdW-DF2's also tested for a magnet, and the other methods have spin only where it found one. Wavenumbers are with the slab held still, so by the reduced mass the stretch of a bond to one of its atoms is too low, by up to about half where that atom is much the lighter. Reactants and products are each at their lowest found, and apart, from runs that aren't among those timed here. For a metal complex that any cycle doses, a whole silane, H2, O2, O3 and N2O, that is only among the forms in which it lands from the gas. Free molecules and solids were relaxed in rev-vdW-DF2 too, in cells and meshes of their own, and each method has one cutoff for them and the slab. Atoms count as bonded within 1.22 times the sum of their covalent radii plus 0.1 Å, and hollows of different stacking aren't told apart.", "search": "The learned potential PET-MAD began 32 scans, and refined the lowest, which it also tried at 24 other places. Another learned potential climbed from 32 copies of the lowest tops. DFT tried 3 of the lowest paths, and a lower one may exist. Moves between sites and conformers are taken to be faster than the step. One calculator jumped between all these structures, which is the likely cause of any warning on its trajectory's energy.", "known_errors": ["Against 15 barriers of small molecules on Ru, Rh, Ir and NiAl, derived from measurements (three are those of functionals that match molecular beams, one of them RPBE), the mean absolute error was 0.41 eV (46% of the mean size) in rev-vdW-DF2, 0.50 (55%) in r²SCAN+rVV10, 0.35 (39%) in optB88-vdW and 0.16 (18%) in RPBE. On average rev-vdW-DF2 put the 7 from the gas 0.56 eV (77%) too low, the 5 splittings on the surface 0.29 eV (31%) too low and the 3 recombinations 0.28 eV (22%) too high. In rev-vdW-DF2, 29 differences between them of over 0.2 eV (0.87 on average) were 58% off, and 86% had the right sign. So rev-vdW-DF2 missed our pass mark (0.2 eV and 25%, with differences under 50% off and 85% right in sign). RPBE met it. Trends between faces are barely tested. No measured case had a halogen, a precursor or a large ligand, or was on Mo or a silicide.", "In all 26 whole reactions that were checked against tabulated enthalpies (of metal halides, carbonyls and RuO₄), all four methods put the way from the gaseous precursor to the film too far uphill, by a mean 1.6 to 1.9 eV a molecule (47% to 57% of the mean size). Their spread doesn't show this error, and how it's shared among the steps is unknown.", "A random 162 steps were searched again on PET-MAD alone, about three times as hard and from another seed. In rev-vdW-DF2 its top was over 0.1 eV lower (about 14% of a typical barrier) in 24, and that much higher in 11. Only 10 of the lower ones were converged saddles that lead to the products, and those were at most 0.5 eV lower.", "As a test of the program alone, VASP made r²SCAN+rVV10 single points on the same structures for 1099 steps of smaller fragments without spin. Its barriers differed from our DFT code's by a mean 0.004 eV (0.6% of their mean size), and by at most 0.03."], "outcome": "The top is a saddle that was converged on DFT's forces, with a negative curvature along its mode. DFT relaxations from its two sides gave the structures before and after it. Those could stop at 0.05 eV/Å, so either may be a shelf and no true minimum.", "top_above_the_reactants_eV": {"rev-vdW-DF2": 0.1, "r²SCAN+rVV10": 0.17, "optB88-vdW": 0.05, "RPBE": -0.02, "range": "0.19 eV, of values near zero (0.12 eV without RPBE)"}, "top_above_the_free_molecule_eV": {"rev-vdW-DF2": -2.81, "r²SCAN+rVV10": -3.12, "optB88-vdW": -2.87, "RPBE": -0.93, "range": "2.19 eV, 90% of their mean size (0.31 eV without RPBE)", "signs": "agree"}, "reaction_energy_eV": {"rev-vdW-DF2": -0.92, "r²SCAN+rVV10": -0.94, "optB88-vdW": -0.85, "RPBE": -0.64, "range": "0.30 eV, 36% of their mean size (0.09 eV without RPBE)", "signs": "agree"}, "rates": {"about": "By transition-state theory, at kT/h over the highest in free energy of the top and the two sides, with no tunnelling, diffusion or count of equivalent paths. Where two fragments meet, a constant is per site, and is to be multiplied by both coverages. The adsorbate's atoms vibrate harmonically on a rigid slab, with imaginary modes and those under 50 cm⁻¹ raised to that, which understates the entropy of what is loosely bound.", "°C": [200, 300, 400], "forward": {"rev-vdW-DF2_zero_point_change_to_the_top_eV": 0.0, "rev-vdW-DF2_prefactor_over_the_top_at_300_°C_per_s": "6.6e+12", "log10_rate_constant_per_s": {"rev-vdW-DF2": [11.7, 11.9, 12.0], "r²SCAN+rVV10": [10.9, 11.3, 11.5], "optB88-vdW": [12.2, 12.3, 12.4], "RPBE": [13.0, 13.0, 13.0], "range": [2.1, 1.7, 1.5], "range_without_RPBE": [1.3, 1.0, 0.9]}}, "backward": {"rev-vdW-DF2_zero_point_change_to_the_top_eV": 0.0, "rev-vdW-DF2_prefactor_over_the_top_at_300_°C_per_s": "9.2e+13", "log10_rate_constant_per_s": {"rev-vdW-DF2": [2.9, 4.9, 6.3], "r²SCAN+rVV10": [2.0, 4.2, 5.7], "optB88-vdW": [4.3, 6.0, 7.2], "RPBE": [7.3, 8.5, 9.4], "range": [5.3, 4.3, 3.7], "range_without_RPBE": [2.3, 1.8, 1.5]}}, "from_the_gas": {"about": "Of an ideal gas that is trapped at every collision, and then either leaves or takes this step, on 15 sites a nm².", "collisions_per_site_and_s_at_10_Pa": [5000.0, 4600.0, 4200.0], "log10_chance_per_collision": {"rev-vdW-DF2": [0.0, 0.0, 0.0], "r²SCAN+rVV10": [0.0, 0.0, 0.0], "optB88-vdW": [0.0, 0.0, 0.0], "RPBE": [0.0, 0.0, 0.0], "range": [0.0, 0.0, 0.0], "range_without_RPBE": [0.0, 0.0, 0.0]}}}, "in_rev-vdW-DF2": {"apart": {"Rh(acac)(CO)2*": "Rh to 4 Rh and 2 Si; O to 1 Si; C to 1 Rh (×2)", "Rh(CO)2*": "Rh to 4 Rh and 2 Si", "acac*": "O to 1 Si (×2); C to 1 Rh (×2)"}, "along_the_path": {"before": {"eV_against_the_top_on_the_structures_mesh": -0.06, "parting_Rh1–O7_Å": 2.17, "bonded": "Rh to 3 Rh and 2 Si; O to 1 Si; C to 1 Rh"}, "top": {"eV_against_the_top_on_the_structures_mesh": 0.0, "parting_Rh1–O7_Å": 2.37, "bonded": "Rh to 3 Rh and 2 Si; O to 1 Si; C to 1 Rh"}, "after": {"eV_against_the_top_on_the_structures_mesh": -0.4, "parting_Rh1–O7_Å": 3.25, "bonded": "Rh to 4 Rh and 2 Si; O to 1 Si (×2); C to 1 Rh"}}, "at_the_top": {"bonds_to_the_slab_Å": {"Rh1–Si(s)": [2.31, 2.68], "Rh1–Rh(s)": [2.8, 2.94, 3.03], "O15–Si(s)": [1.74], "C18–Rh(s)": [2.11]}, "own_bonds_Å": {"C2–C6": 1.5, "Rh1–O7": 2.37, "C6–O7": 1.27, "C6–C8": 1.43, "C8–C10": 1.38, "C10–C11": 1.49, "C10–O15": 1.33, "Rh1–C16": 1.87, "C16–O17": 1.16, "Rh1–C18": 2.01, "C18–O19": 1.18}, "bader_charge_e": -1.21, "bader_charges_e": {"Rh1": 0.06, "C2": -0.0, "C6": 0.8, "O7": -1.14, "C8": -0.04, "C10": 0.63, "C11": 0.02, "O15": -1.33, "C16": 0.94, "O17": -1.12, "C18": 0.83, "O19": -1.11}, "work_function_eV": {"clean": 4.84, "with_it": 4.5}, "d_band_centre_of_the_bonded_atoms_when_clean_eV": -2.07, "largest_move_of_a_slab_atom_Å": 0.35, "wavenumbers_cm-1": "33i 39 47 56 65 68 85 104 116 119 130 138 155 157 186 197 265 302 337 375 392 401 438 449 467 498 507 538 622 650 786 926 932 995 1000 1005 1012 1161 1247 1336 1343 1350 1408 1410 1414 1430 1487 1562 1806 1977 2910 2936 2985 2994 3042 3052 3115", "structure_Å": "Rh1 0.00 0.00 1.23; C2 -0.08 -2.93 3.56; H3 -0.30 -2.12 4.27; H4 -0.10 -3.89 4.09; H5 -0.86 -2.91 2.79; C6 1.25 -2.68 2.91; O7 1.37 -1.73 2.08; C8 2.38 -3.51 3.22; H9 2.25 -4.31 3.94; C10 3.65 -3.25 2.74; C11 4.85 -3.99 3.21; H12 5.63 -3.27 3.52; H13 5.27 -4.55 2.35; H14 4.63 -4.67 4.03; O15 3.91 -2.32 1.83; C16 -0.90 0.36 2.83; O17 -1.44 0.64 3.81; C18 1.69 1.06 1.46; O19 2.20 1.75 2.26; Si(s) 0.09 -0.17 -1.45; Rh(s) 0.25 2.22 -0.82; Rh(s) -1.89 -1.32 -0.59; Rh(s) 2.27 0.23 -0.40; Si(s) -1.72 1.04 0.10; Si(s) 3.06 -1.98 0.35"}}, "run_times": ["a search for a fragment's poses with the learned potential PET-MAD (115 atoms): 1,617 s on 16 vCPUs (AMD EPYC).", "a search for a step's saddles with the learned potential PET-MAD (115 atoms): 1,931 s on 16 vCPUs (Intel Xeon).", "rev-vdW-DF2 search for a saddle and its ends in our DFT code, with the learned potential PET-MAD choosing the steps, 2 runs (115 atoms): 856 to 3,105 s each on 16 vCPUs (AMD EPYC, Intel Xeon).", "rev-vdW-DF2 relaxation of a slab in our DFT code (96 atoms): 34 s on 16 vCPUs (AMD EPYC).", "rev-vdW-DF2 single point on a slab in our DFT code, with a search for lower electronic states, 3 runs (96 to 115 atoms): 30 to 545 s each on 16 vCPUs (AMD EPYC, Intel Xeon).", "r²SCAN+rVV10 single point on a slab in our DFT code, with a search for lower electronic states, 2 runs (96 to 115 atoms): 138 to 359 s each on 16 vCPUs (AMD EPYC, Intel Xeon).", "optB88-vdW single point on a slab in our DFT code, with a search for lower electronic states, 2 runs (96 to 115 atoms): 26 to 113 s each on 16 vCPUs (AMD EPYC, Intel Xeon).", "RPBE single point on a slab in our DFT code, with a search for lower electronic states, 2 runs (96 to 115 atoms): 19 to 31 s each on 16 vCPUs (AMD EPYC).", "searches for saddles and their ends with a learned potential, and not DFT (115 atoms): 43 s on one shared H100.", "rev-vdW-DF2 force constants of an adsorbate by finite differences in our DFT code, 4 runs (115 atoms): 910 to 2,414 s each on 16 vCPUs (Intel Xeon)."]}